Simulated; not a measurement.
{"formula": "Rb3Ag2CrCl9", "space_group": "P-3m1", "property": "band gap", "method": {"name": "HSE06, without phonons or spin–orbit coupling", "program": "dft", "known_error": "In our tests HSE06 and r²SCAN disagreed on which magnets are half-metals, as on Co₂MnSi and Co₂FeSi, and we have no test of one spin's gap against measurement."}, "notes": ["HSE06 exaggerates a metal's splitting of the spins, and can make a half-metal of one that really has no such gap, or no moments.", "The calculation keeps the crystal's symmetry, so it could miss a gap that needs orbitals or charges to order, or atoms to pair.", "The remaining notes are on the crystal's structure and ground state.", "r²SCAN+U+rVV10 can choose the wrong magnetic order, or give one to a crystal that really has none."], "caution": "The crystal's structure or ground state is in some doubt; see the notes after the results.", "values": {"band_gap_eV": 0.0, "gap_of_one_spin_eV": 2.31, "sizes_of_the_largest_moments_within_atomic_spheres_μB": {"Cr": 2.82, "Ag": 0.18, "Cl": 0.15}}, "structure": {"cell": {"a": 7.102, "c": 8.747}, "sites": [["Rb", "1a", 0, 0, 0], ["Rb", "2d", "1/3", "2/3", 0.3265], ["Ag", "2d", "1/3", "2/3", 0.8313], ["Cr", "1b", 0, 0, 0.5], ["Cl", "3e", 0.5, 0, 0], ["Cl", "6i", 0.1575, 0.8425, 0.6553]], "relaxed_in": "r²SCAN+U+rVV10 (U = 1 eV on Cr)", "starting_structure": "a calculated one from the Alexandria database"}, "ground_state": {"method": "r²SCAN+U+rVV10", "program": "dft", "energy_above_hull_meV_per_atom": 14, "band_gap_eV": 0.0, "magnetic_order": "ferromagnetic"}, "notes_on_the_results": {"notes": ["It is a half-metal in HSE06: the majority spin has a gap of 2.31 eV, with the Fermi level about 0.6 eV above the gap's lower edge.", "In r²SCAN+U+rVV10 it is a half-metal too.", "The remaining notes are on the crystal's structure and ground state.", "The Cr ions lie on a symmetry axis and, by a rough count from the net moment, may have their d level partly filled. Uniform strains that split it led to no clearly lower state, but no run started from a Jahn–Teller distortion that alternates from ion to ion. So r²SCAN+U+rVV10 could have missed a gap that needs such a distortion, or an order of the orbitals or charges.", "The ground state's Fermi level lies about 0.2 eV below a gap of about 1.0 eV, with 1 hole between them for every 15 atoms.", "The crystal comes out as a metal with its U, which suits insulators: a U favours moments, and an order of charges or orbitals that would open a gap can be missed."]}, "run_times": {"this_property": ["HSE06 single point with band energies (15 atoms, 36 k-points, bands at 4 k-points, spin-polarised): 41 s on 16 vCPUs (AMD EPYC).", "HSE06 single point with band energies (15 atoms, 36 k-points, bands at 4 k-points, spin-polarised): 29 s on 32 vCPUs (AMD EPYC).", "PBEsol+U single point, 6 runs (15 atoms, 9 k-points, spin-polarised): 4 to 11 s each on 4 vCPUs, summing to 41 s.", "PBEsol+U search for the lowest filling of the orbitals (15 atoms, 9 k-points, spin-polarised, light settings): 3 s on 4 vCPUs (AMD EPYC).", "Together these used 29 vCPU-minutes."]}}